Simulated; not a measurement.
{"formula": "Sc3Ga2Al", "space_group": "Cmmm", "property": "orbital make-up of the electronic states", "method": {"name": "r²SCAN, with Löwdin's projections of the states", "program": "our DFT code", "known_error": "In our tests on 61 crystals, our DFT code and VASP agreed within 0.05 eV on a centre and 1 point on a share nine times in ten, but another choice of orbitals often changes a share by 10 to 60% of itself, and typically moves a centre by 0.1 eV, or by 0.3 for an early metal's d and 0.7 for a metal's p."}, "notes": ["Our DFT code projects the states on free atoms' orbitals, made orthogonal by Löwdin's method, and our own script averages over energy, so counts and shares are approximate.", "A shell's centre is the mean energy of the middle 80% of its filled states, over all its element's atoms, and its marks are the means around their 10% and 90% points. Its count includes its share of the bonds, so a formally empty shell has one too.", "Energies are from the Fermi level, and states are counted down to −17 eV. A shell may have gaps between its marks, so its centre is a mean and needn't be a level. Weight in a distant band can pull a mark far out, and the centre too.", "Densities of states are of both spins, and are converged to about 5%, except beside narrow peaks and in dips. Those at the Fermi level are averaged over about 0.1 eV, so beside a steep edge they take in its tail.", "The rest of the states lies in shells that aren't named, such as most elements' outer s, or in no orbital, as between the atoms. Most metals' empty p shells aren't projected on, so their neighbours' counts and shares take in part of that weight.", "The d shell of Sc is wide enough to take in part of the neighbours' states, so its weight in the filled states and at the Fermi level can be too high."], "structure": {"cell": {"a": 4.736, "b": 14.218, "c": 3.353}, "sites": [["Sc", "2a", 0, 0, 0], ["Sc", "4i", 0, 0.3293, 0], ["Ga", "4j", 0, 0.1626, 0.5], ["Al", "2c", 0.5, 0, 0.5]], "relaxed_in": "r²SCAN", "starting_structure": "a calculated one from the Alexandria database"}, "values": {"filled_shells": {"Sc 3d": {"electrons_per_atom": 2.0, "centre_eV": -2.0, "lower_mark_eV": -5.6, "upper_mark_eV": -0.3}, "Ga 4s": {"electrons_per_atom": 1.2, "centre_eV": -6.87, "lower_mark_eV": -8.5, "upper_mark_eV": -3.8}, "Ga 4p": {"electrons_per_atom": 2.4, "centre_eV": -2.78, "lower_mark_eV": -6.2, "upper_mark_eV": -1.0}, "Al 3p": {"electrons_per_atom": 2.3, "centre_eV": -2.87, "lower_mark_eV": -6.5, "upper_mark_eV": -1.0}}, "states_at_the_fermi_level_per_eV_per_atom": 0.39, "mean_states_per_eV_per_atom_in_ranges_from_the_fermi_level": {"−1.5 to 0 eV": 0.45, "−0.3 to 0 eV": 0.37, "0 to 0.3 eV": 0.48, "0 to 1.5 eV": 1.11}, "shares_at_the_fermi_level_percent": {"Sc 3d": 73, "Ga 4p": 10, "Al 3p": 4, "Ga 4s": 3, "the rest": 10}, "states_at_the_fermi_level_per_eV_per_atom_of_its_element": {"Sc 3d": 0.57, "Ga 4s": 0.036, "Ga 4p": 0.12, "Al 3p": 0.11}}, "ground_state": {"method": "r²SCAN", "program": "our DFT code", "energy_above_hull_meV_per_atom": 57, "magnetic_order": "none"}, "notes_on_the_results": {"notes": ["Within 1.5 eV of the Fermi level the density of states, per eV and atom and averaged over about 0.1 eV, is highest (1.57) at +0.75 eV. Within 1.5 eV of the Fermi level it is lowest (0.37) at −0.10 eV."]}, "run_times": {"this_property": ["Our DFT code, r²SCAN single point with density of states (6 atoms, 704 k-points, 4,500-point k-mesh for the density of states): 14 s on 16 vCPUs (AMD EPYC)."]}}